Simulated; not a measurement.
{"formula": "LaZn2Sb2", "space_group": "P-3m1", "property": "Bader charges", "method": {"name": "r²SCAN+rVV10, with Bader's analysis of the density", "program": "our DFT code", "known_error": "In our tests on over 100 crystals, our DFT code's and VASP's mean charges of an element differed by 0.01 e in the median, and by about 0.3 e at most, in perchlorates, where our DFT code's match a calculation with all the electrons."}, "notes": ["A Bader charge is not an oxidation state: in a salt it's usually smaller, and in an alloy it also counts how the atoms share the space.", "Our own script averages the atoms' charges, and gives any maximum of the density on a bond between two like atoms of a non-metal or metalloid to those atoms.", "Electrons between the atoms, as in an electride, count as an atom's unless the density has a maximum there.", "The values leave out spin–orbit coupling."], "values": {"mean_charges_e": {"La": 1.49, "Zn": 0.23, "Sb": -0.97}, "mean_basin_volumes_Å3": {"La": 24.4, "Zn": 18.1, "Sb": 34.8}}, "structure": {"cell": {"a": 4.62, "c": 7.043}, "sites": [["La", "1a", 0, 0, 0], ["Zn", "2d", "1/3", "2/3", 0.3378], ["Sb", "2d", "1/3", "2/3", 0.7241]], "relaxed_in": "r²SCAN+rVV10", "starting_structure": "a calculated one from the Alexandria database"}, "ground_state": {"method": "r²SCAN+rVV10", "program": "our DFT code", "energy_above_hull_meV_per_atom": 93, "magnetic_order": "none"}, "run_times": {"this_property": ["Our DFT code, r²SCAN+rVV10 single point with Bader charges (5 atoms, 847 k-points): 29 s on 4 vCPUs (Intel Xeon)."]}}